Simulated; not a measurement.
{"formula": "Sr3YCrO6", "space_group": "R-3c", "property": "electric field gradients and quadrupole couplings", "method": {"name": "r²SCAN+U (U = 1 eV on Cr)", "program": "dft", "known_error": "In our tests on 74 crystals, none a known magnet or with a U, 83 quadrupole couplings lay typically 10% from the measured ones, but small ones can be far off, and in four salts with nearly degenerate d orbitals Fe's Mössbauer splittings were mostly 1.6 to 3 times too large."}, "notes": ["The gradients are for atoms at rest. Vzz is the tensor's principal value of largest size. A coupling is the size of eQVzz/h, for the isotope's tabulated quadrupole moment Q (Stone, IAEA, INDC(NDS)-0833, 2021).", "The gradients are those of the magnetic state, whose order, uneven filling of the orbitals or slight distortion can give a site a gradient or an asymmetry that the structure's symmetry forbids. Where it makes a site's atoms differ, the largest is given. An NQR line leaves out the hyperfine field of that order, which would split it.", "The remaining notes are on the crystal's structure and ground state.", "In our tests on oxides, the gap in r²SCAN with a U missed measured ones by 0.5 eV on average, and was about as often too wide as too narrow.", "r²SCAN+U can choose the wrong magnetic order, or give one to a crystal that really has none."], "values": {"sites": {"Sr": {"Vzz_1e21_V_per_m2": 5.08, "asymmetry": 0.55, "isotope": "87Sr", "quadrupole_coupling_size_MHz": 37.5, "highest_NQR_line_MHz": 6.09}, "Y": {"Vzz_1e21_V_per_m2": -18.4, "asymmetry": 0.0}, "Cr": {"Vzz_1e21_V_per_m2": -0.31, "asymmetry": 0.0, "isotope": "53Cr", "quadrupole_coupling_size_MHz": 1.14, "highest_NQR_line_MHz": 0.569}, "O": {"Vzz_1e21_V_per_m2": 3.32, "asymmetry": 0.41, "Vzz_axis": "towards a neighbouring Cr", "isotope": "17O", "quadrupole_coupling_size_MHz": 2.05, "highest_NQR_line_MHz": 0.598}}}, "structure": {"cell": {"a": 9.762, "c": 11.304}, "sites": [["Sr", "18e", 0.3664, 0, 0.25], ["Y", "6a", 0, 0, 0.25], ["Cr", "6b", 0, 0, 0], ["O", "36f", 0.021, 0.1746, 0.3906]], "relaxed_in": "r²SCAN+U (U = 1 eV on Cr)", "starting_structure": "a guess, made by putting other elements into a known structure and scaling its cell"}, "ground_state": {"method": "r²SCAN+U", "program": "dft", "energy_above_hull_meV_per_atom": 0, "magnetic_order": "antiferromagnetic"}, "notes_on_the_results": {"notes": ["By Löwdin's projections, O's p orbital along the axis of Vzz holds 1.62 electrons, and the two across it 1.69 each on average. These counts move charge from anions to cations, so they compare only between sites with like neighbours, and to about 0.03 electron. In our tests an imbalance of under 0.2 electron followed the gradient poorly."]}, "run_times": {"this_property": ["r²SCAN+U single point with electric field gradients (22 atoms, 128 k-points, spin-polarised): 23 s on 16 vCPUs (AMD EPYC).", "r²SCAN+U single point (22 atoms, 128 k-points, spin-polarised): 26 s on 16 vCPUs (AMD EPYC).", "Together these used 13 vCPU-minutes."]}}